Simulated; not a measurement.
{"material": "amorphous SiO₂/largely crystalline HfO₂ with an oxide layer of 75% Ga and 25% Y", "family": "dipole layers between amorphous silica and largely crystalline hafnia", "design": {"dopant": "Ga", "codopant": "Y", "share": 25}, "added_cations_1e14_per_cm2": {"Ga": 5.44, "Y": 1.81}, "method": "Learned potentials made this structure. NEP89 quenched the two films, and PET-MAD relaxed them, and then, with every mass set to 25 u, melted the middle of the stack at 5000 K, held it at 3200 K for 4.5 ps, cooled it to 1400 K in 9 ps and then to 100 K, and relaxed it. r²SCAN at 500 eV (PAW, Γ point, dipole correction) then relaxed it for up to 12 steps, towards 0.12 eV/Å. Atoms tagged 0 stayed where the potentials put them, and those tagged 2 moved as one body. The undoped stacks' and crystalline oxides' values were calculated beforehand in the DFT code, with the same PAW files. A threshold shift is the vacuum step of a blank, which is the same stack with a layer of HfO₂, less this stack's.", "check_against_measurements": "This method missed its check: for six elements, differences between mean shifts were 0.32 V off, where 0.25 was allowed and predicting no change gives 0.44. That supports a large change's direction, and not its size. The other quantities are unchecked. No measured shift was compared for Ga. Measured with Y alone, in other stacks: −0.14 V for 0.1 nm of its oxide, and −0.22 V for 0.7 nm (Zheng et al., IEEE Transactions on Electron Devices, 2022).", "limits": "There is no silicon channel, gate metal or fixed charge, and the layer was put at the interface by hand. The potentials have no explicit long-range electrostatics. PET-MAD's energies favour large dipoles more than r²SCAN's do, so it probably exaggerates differences between layers. The slab's free faces can set its gap. The melt's height is fixed by an assumed volume for each oxide, which the added thickness mostly repeats.", "note": "This is one small glass. Its step scatters from glass to glass by 0.6 to 1.2 V, depending on the layer, so only the mean of many is a prediction. A state's shares are as the DFT code divides it among the atoms, and another division would give other shares.", "zero_of_the_shifts": "The blank only adds HfO₂ to HfO₂, which should shift nothing, yet its vacuum step lies 0.26 ± 0.05 V from that of the stack with no layer, for an unknown cause. So the zero of these shifts is unsure by about that much, and those from the blank were mostly more negative than the measured ones. This layer's mean shift is negative from the blank and positive from the stack with no layer, so the calculation doesn't show which way it moves a threshold.", "threshold_shift_of_all_cells_V": {"mean": -0.03, "standard_error": 0.063, "cells": 128, "mean_from_the_stack_with_no_layer": 0.234}, "r2SCAN": {"vacuum_step_hafnia_less_silica_eV": -0.672, "slab_gap_eV": 4.228, "highest_filled_state_shares": {"Si": 0.0, "O": 0.94, "Hf": 0.0, "Ga": 0.05, "Y": 0.0}, "lowest_empty_state_shares": {"Si": 0.05, "O": 0.6, "Hf": 0.15, "Ga": 0.17, "Y": 0.02}, "threshold_shift_V": -0.854, "largest_force_left_eV_per_angstrom": 0.075, "dopants": {"Ga": {"effective_coordination_number": 4.05, "oxygen_bond_angstrom": 1.855, "share_of_its_oxygens_on_Si": 0.43, "share_of_its_oxygens_on_Hf": 0.48}, "Y": {"effective_coordination_number": 4.76, "oxygen_bond_angstrom": 2.241, "share_of_its_oxygens_on_Si": 0.6, "share_of_its_oxygens_on_Hf": 0.3}}, "Si_O_Si_bridges": 42, "oxygens_on_one_Si": 12, "O_O_bonds": 0}, "structure_from_the_learned_potentials": {"cell_angstrom": [10.5, 10.5, 29.0], "elements": "Si Si O O Si O Si O Si Si O O O O O O Si O O Si O O Si O O O O O Si O O O O Si O O Si Si O O Si O Si Si O O Si Si O O O O O O Si O O O O O O O Si O O Si O Si Si O O Si O O O Hf Hf O Hf Hf O Hf Hf O O O O O O Hf O O O O O O O O O Hf Hf O O O Hf Hf O O O Hf O O O O Hf O Hf O O Hf Hf O Hf Hf Hf Hf O O O O O Hf O Hf O O O O O Hf O O O Hf Ga O O Ga Ga O Y O O O O O Ga O O Y O Ga Ga O", "tags": "10101111000111100010000110110000000110011110001110101001110001100001000111221222111212212211122122212112111212222121112212112121112222112121112211111111111111111111", "positions_angstrom": [[3.678, 4.499, 11.887], [3.743, 7.962, 6.258], [0.179, 8.906, 13.109], [6.683, 7.696, 8.153], [9.883, 4.981, 10.702], [1.433, 7.966, 9.612], [4.831, 10.334, 11.841], [2.675, 5.596, 9.269], [7.82, 4.75, 7.311], [2.595, 2.684, 7.588], [5.491, 1.182, 6.425], [1.925, 0.138, 14.438], [6.944, 5.628, 13.273], [5.555, 0.348, 13.205], [5.94, 9.888, 10.644], [7.615, 5.301, 8.83], [2.109, 6.927, 8.568], [10.08, 1.79, 8.424], [6.476, 6.637, 10.661], [6.416, 6.373, 9.038], [4.412, 10.348, 8.387], [3.906, 3.559, 7.907], [4.159, 0.345, 6.85], [8.578, 10.332, 12.319], [8.419, 7.574, 12.253], [9.396, 4.462, 7.148], [1.119, 5.576, 16.275], [4.301, 1.061, 10.83], [6.806, 7.455, 6.542], [1.114, 6.364, 7.436], [6.284, 1.548, 8.921], [2.072, 2.208, 9.024], [2.573, 7.153, 5.406], [4.028, 4.717, 9.028], [5.128, 5.672, 8.375], [3.063, 5.976, 12.03], [10.261, 7.946, 9.571], [6.64, 1.864, 7.356], [7.368, 5.939, 6.286], [3.715, 5.522, 15.225], [0.998, 3.179, 12.214], [10.434, 3.999, 9.541], [9.291, 8.938, 12.16], [9.496, 8.738, 6.614], [3.752, 9.564, 5.958], [1.523, 3.654, 6.914], [0.957, 9.352, 14.553], [0.523, 2.474, 9.537], [4.503, 4.268, 10.492], [0.493, 5.216, 5.218], [4.616, 4.151, 13.141], [6.892, 3.44, 7.079], [2.552, 3.337, 11.864], [9.544, 8.254, 8.175], [1.056, 6.641, 5.844], [10.03, 6.463, 10.088], [9.932, 9.037, 10.668], [0.42, 2.082, 11.112], [3.296, 7.754, 7.823], [2.926, 1.389, 6.697], [8.011, 1.134, 6.958], [0.774, 2.741, 13.722], [4.386, 4.16, 14.745], [10.473, 7.84, 5.661], [5.292, 7.533, 5.926], [9.605, 1.288, 6.93], [10.063, 10.273, 6.548], [5.264, 0.494, 9.619], [0.107, 3.94, 6.21], [7.954, 8.522, 6.072], [10.096, 2.412, 5.822], [7.51, 6.214, 11.903], [3.111, 5.923, 19.68], [0.458, 9.361, 20.079], [1.828, 4.032, 21.965], [8.547, 0.53, 23.346], [6.808, 2.507, 18.354], [4.546, 7.536, 21.771], [3.301, 0.533, 23.356], [5.962, 2.282, 22.246], [8.382, 9.137, 20.15], [1.515, 9.286, 18.314], [1.534, 2.276, 18.362], [9.798, 4.035, 21.76], [7.78, 2.013, 16.614], [9.797, 0.534, 21.764], [4.597, 2.286, 23.722], [5.33, 1.148, 17.72], [4.546, 0.536, 21.768], [0.714, 5.783, 22.246], [0.39, 5.703, 20.085], [5.633, 9.407, 20.005], [7.538, 10.426, 15.051], [9.796, 7.534, 21.761], [1.827, 7.535, 21.966], [5.872, 3.874, 15.381], [9.845, 2.285, 23.72], [7.405, 9.284, 23.77], [7.404, 5.778, 23.775], [8.869, 0.332, 16.436], [5.962, 9.283, 22.248], [2.645, 3.993, 18.181], [8.338, 2.154, 19.683], [2.154, 2.283, 23.782], [9.494, 7.445, 19.712], [9.356, 0.371, 19.739], [3.111, 9.225, 19.572], [2.155, 9.283, 23.781], [10.483, 0.448, 18.059], [3.299, 7.533, 23.358], [7.076, 0.532, 21.955], [4.547, 4.04, 21.771], [1.826, 0.533, 21.968], [3.106, 2.217, 19.826], [0.714, 2.282, 22.25], [0.103, 4.084, 18.063], [6.883, 5.81, 18.606], [5.62, 5.826, 20.175], [9.846, 9.279, 23.721], [8.55, 7.529, 23.347], [9.413, 3.995, 19.681], [7.403, 2.28, 23.769], [4.27, 0.613, 19.414], [4.274, 7.568, 19.631], [0.713, 9.282, 22.249], [1.514, 5.765, 18.332], [7.077, 4.033, 21.956], [10.422, 9.55, 15.763], [7.999, 4.193, 18.186], [5.623, 7.533, 18.179], [7.073, 7.531, 21.962], [3.299, 4.032, 23.357], [9.845, 5.78, 23.717], [8.55, 4.03, 23.345], [8.974, 4.552, 15.226], [1.964, 8.013, 14.534], [4.596, 5.784, 23.732], [7.263, 2.39, 13.784], [2.153, 5.783, 23.777], [4.125, 4.034, 19.651], [8.335, 5.758, 20.077], [0.344, 7.554, 18.249], [4.598, 9.285, 23.727], [5.959, 5.78, 22.254], [1.931, 1.918, 14.862], [3.648, 2.67, 15.084], [2.596, 0.553, 17.956], [7.41, 0.659, 13.302], [6.989, 8.873, 18.792], [0.889, 2.447, 16.314], [5.813, 1.573, 15.415], [8.092, 7.433, 18.194], [5.63, 2.249, 20.09], [3.725, 9.22, 12.108], [2.688, 7.515, 17.468], [0.323, 4.658, 11.984], [7.479, 4.172, 14.294], [0.372, 2.292, 20.055], [5.511, 4.148, 18.225], [2.227, 7.841, 12.182], [7.881, 10.338, 18.058], [10.451, 4.106, 16.069], [2.482, 6.718, 15.752], [8.4, 4.97, 11.307]]}, "structure_after_r2SCAN": {"cell_angstrom": [10.5, 10.5, 29.0], "elements": "Si Si O O Si O Si O Si Si O O O O O O Si O O Si O O Si O O O O O Si O O O O Si O O Si Si O O Si O Si Si O O Si Si O O O O O O Si O O O O O O O Si O O Si O Si Si O O Si O O O Hf Hf O Hf Hf O Hf Hf O O O O O O Hf O O O O O O O O O Hf Hf O O O Hf Hf O O O Hf O O O O Hf O Hf O O Hf Hf O Hf Hf Hf Hf O O O O O Hf O Hf O O O O O Hf O O O Hf Ga O O Ga Ga O Y O O O O O Ga O O Y O Ga Ga O", "tags": "10101111000111100010000110110000000110011110001110101001110001100001000111221222111212212211122122212112111212222121112212112121112222112121112211111111111111111111", "positions_angstrom": [[3.54, 4.532, 11.873], [3.743, 7.962, 6.258], [-0.146, 8.862, 13.298], [6.683, 7.696, 8.153], [9.786, 4.958, 10.699], [1.387, 7.939, 9.605], [4.572, 10.301, 11.762], [2.668, 5.586, 9.247], [7.82, 4.75, 7.311], [2.595, 2.684, 7.588], [5.491, 1.182, 6.425], [1.619, 0.026, 14.51], [6.653, 5.501, 13.169], [5.245, 0.187, 13.185], [5.766, 9.849, 10.65], [7.615, 5.301, 8.83], [2.109, 6.927, 8.568], [10.08, 1.79, 8.424], [6.406, 6.635, 10.642], [6.416, 6.373, 9.038], [4.412, 10.348, 8.387], [3.906, 3.559, 7.907], [4.159, 0.345, 6.85], [8.302, 10.22, 12.193], [8.281, 7.46, 12.298], [9.396, 4.462, 7.148], [0.604, 5.452, 16.206], [4.224, 1.113, 10.781], [6.806, 7.455, 6.542], [1.114, 6.364, 7.436], [6.284, 1.548, 8.921], [2.072, 2.208, 9.024], [2.573, 7.153, 5.406], [4.028, 4.717, 9.028], [5.128, 5.672, 8.375], [2.957, 6.026, 12.025], [10.224, 7.914, 9.589], [6.64, 1.864, 7.356], [7.368, 5.939, 6.286], [3.354, 5.369, 15.352], [0.895, 3.171, 12.182], [10.402, 3.994, 9.551], [9.095, 8.855, 12.21], [9.496, 8.738, 6.614], [3.752, 9.564, 5.958], [1.523, 3.654, 6.914], [0.697, 9.226, 14.706], [0.518, 2.478, 9.536], [4.462, 4.312, 10.528], [0.493, 5.216, 5.218], [4.306, 4.098, 13.215], [6.892, 3.44, 7.079], [2.403, 3.399, 11.706], [9.544, 8.254, 8.175], [1.056, 6.641, 5.844], [9.946, 6.436, 10.084], [9.927, 8.909, 10.798], [0.343, 2.05, 11.092], [3.296, 7.754, 7.823], [2.926, 1.389, 6.697], [8.011, 1.134, 6.958], [0.678, 2.721, 13.676], [4.025, 4.031, 14.81], [10.473, 7.84, 5.661], [5.292, 7.533, 5.926], [9.605, 1.288, 6.93], [10.063, 10.273, 6.548], [5.228, 0.519, 9.619], [0.107, 3.94, 6.21], [7.954, 8.522, 6.072], [10.096, 2.412, 5.822], [7.369, 6.126, 11.896], [2.277, 5.765, 19.693], [-0.413, 9.229, 19.958], [0.95, 3.895, 21.872], [7.67, 0.394, 23.254], [6.004, 2.402, 18.262], [3.669, 7.4, 21.678], [2.423, 0.396, 23.263], [5.084, 2.146, 22.153], [7.511, 8.983, 20.083], [0.698, 9.182, 18.194], [0.789, 2.133, 18.351], [8.921, 3.898, 21.667], [7.162, 1.793, 16.601], [8.92, 0.397, 21.671], [3.719, 2.149, 23.63], [4.667, 0.944, 17.613], [3.669, 0.4, 21.675], [-0.163, 5.646, 22.153], [-0.462, 5.55, 19.991], [4.813, 9.277, 19.874], [7.287, 10.254, 14.892], [8.918, 7.397, 21.668], [0.95, 7.398, 21.873], [5.521, 3.704, 15.392], [8.968, 2.149, 23.627], [6.528, 9.147, 23.677], [6.527, 5.642, 23.682], [8.363, 0.239, 16.436], [5.084, 9.146, 22.155], [1.892, 3.857, 18.134], [7.522, 1.992, 19.571], [1.277, 2.146, 23.689], [8.687, 7.302, 19.607], [8.509, 0.197, 19.677], [2.284, 9.102, 19.495], [1.278, 9.147, 23.688], [9.765, 0.426, 18.056], [2.422, 7.396, 23.265], [6.199, 0.396, 21.862], [3.669, 3.904, 21.678], [0.949, 0.396, 21.875], [2.322, 2.058, 19.76], [-0.163, 2.146, 22.157], [-0.627, 3.936, 17.953], [6.091, 5.668, 18.524], [4.781, 5.684, 20.064], [8.969, 9.142, 23.628], [7.673, 7.392, 23.254], [8.624, 3.852, 19.569], [6.526, 2.144, 23.676], [3.489, 0.449, 19.294], [3.421, 7.43, 19.477], [-0.164, 9.145, 22.156], [0.763, 5.628, 18.312], [6.2, 3.896, 21.863], [10.273, 9.38, 16.026], [7.23, 4.06, 18.073], [4.854, 7.4, 18.08], [6.196, 7.394, 21.87], [2.422, 3.896, 23.264], [8.968, 5.643, 23.624], [7.672, 3.893, 23.252], [8.591, 4.341, 15.018], [1.708, 7.896, 14.606], [3.719, 5.647, 23.639], [6.844, 2.243, 13.675], [1.276, 5.647, 23.684], [3.344, 3.9, 19.576], [7.508, 5.612, 19.99], [-0.385, 7.4, 18.186], [3.721, 9.149, 23.634], [5.082, 5.644, 22.161], [1.58, 1.798, 14.939], [3.296, 2.544, 15.112], [1.871, 0.424, 17.868], [7.121, 0.525, 13.204], [6.193, 8.718, 18.668], [0.343, 2.275, 16.239], [5.378, 1.365, 15.277], [7.327, 7.266, 18.09], [4.823, 2.137, 19.977], [3.378, 9.265, 11.941], [2.068, 7.313, 17.549], [0.19, 4.646, 12.005], [7.046, 4.011, 14.202], [-0.441, 2.212, 19.998], [4.716, 4.022, 18.121], [1.981, 7.813, 12.236], [7.281, 10.036, 17.881], [9.986, 3.963, 15.983], [2.059, 6.522, 15.822], [8.292, 4.914, 11.283]]}, "run_times": ["melt and quench of 2 cells with the learned potential PET-MAD, 64 runs (164 atoms): 2,656 to 9,174 s each on 4 vCPUs (AMD EPYC, Intel Xeon).", "r²SCAN relaxation, 128 runs (164 atoms): 116 to 869 s each on 16 vCPUs (AMD EPYC, Intel Xeon).", "HSE06 single point, 4 runs (164 atoms): 796 to 1,583 s each on 16 vCPUs (Intel Xeon)."]}